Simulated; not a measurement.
{"formula": "C6H12CaO12S2", "space_group": "P-1", "property": "band gap", "method": {"name": "HSE06, without phonons or spin–orbit coupling, but for the values that name the coupling", "program": "dft", "known_error": "In our tests on crystals other than halides to which it gave 4 to 6 eV, HSE06 missed 14 measured band gaps by 0.4 eV on average, nearly always too narrow, and 28 edges of absorption by as much, either way."}, "notes": ["Coordinates of k are in the reciprocal axes of the conventional cell."], "caution": "The crystal's structure or ground state is in some doubt; see the notes after the results.", "values": {"band_gap_eV": 5.11, "gap_type": "indirect", "valence_top_at": "zone-boundary point k = (0.5, −0.5, 0)", "conduction_bottom_at": "Γ", "least_direct_gap_eV": 5.15, "least_direct_gap_at": "Γ", "band_gap_with_spin_orbit_eV": 5.11}, "structure": {"cell": {"a": 8.168, "b": 8.585, "c": 10.957, "alpha": 84.34, "beta": 62.83, "gamma": 87.56}, "sites": [["Ca", "2i", 0.2397, -0.0282, -0.01], ["H", "2i", 0.0872, 0.2673, 0.928], ["H", "2i", 0.0694, 0.5408, 0.3822], ["H", "2i", 0.0975, 0.1604, 0.8178], ["H", "2i", 0.1468, 0.5375, -0.12], ["H", "2i", 0.0657, 0.5305, 0.661], ["H", "2i", 0.1287, 0.2843, 0.6158], ["H", "2i", 0.3141, 0.4347, 0.8581], ["H", "2i", 0.2807, 0.2682, 0.3772], ["H", "2i", 0.2434, 0.4095, 0.0818], ["H", "2i", 0.2713, 0.694, 0.4874], ["H", "2i", 0.3355, 0.4647, 0.1695], ["H", "2i", 0.3655, 0.2095, 0.1521], ["C", "2i", 0.2148, 0.0812, 0.5376], ["C", "2i", 0.215, 0.918, 0.5688], ["C", "2i", 0.2747, 0.1425, 0.4013], ["C", "2i", 0.2717, 0.8194, 0.4643], ["C", "2i", 0.335, 0.0432, 0.2962], ["C", "2i", 0.329, 0.8805, 0.3293], ["O", "2i", -0.0534, 0.8376, 0.0828], ["O", "2i", 0.047, 0.1011, 0.1825], ["O", "2i", 0.0571, 0.4557, 0.6022], ["O", "2i", 0.1608, 0.1747, 0.64], ["O", "2i", 0.1868, 0.4501, 0.9238], ["O", "2i", 0.1405, 0.6671, 0.737], ["O", "2i", 0.2667, 0.8875, 0.7875], ["O", "2i", 0.2848, 0.3751, 0.1502], ["O", "2i", 0.412, 0.196, 0.9014], ["O", "2i", 0.2749, 0.7735, 0.1356], ["O", "2i", 0.4062, 0.097, 0.1619], ["O", "2i", 0.3968, 0.596, 0.2603], ["S", "2i", 0.138, 0.8372, 0.7396], ["S", "2i", 0.4006, 0.7555, 0.198]], "relaxed_in": "r²SCAN+rVV10", "starting_structure": "a measured one from the Crystallography Open Database"}, "ground_state": {"method": "r²SCAN+rVV10", "program": "dft", "energy_above_hull_meV_per_atom": 119, "band_gap_eV": 4.23, "magnetic_order": "none"}, "notes_on_the_results": {"notes": ["Spin–orbit coupling doesn't change the gap in r²SCAN on this structure, and so is taken not to change HSE06's.", "The remaining notes are on the crystal's structure and ground state.", "The crystal's relaxation moved far from the starting structure.", "Started from a learned potential's guess instead, DFT relaxes the crystal into another form, with space group P-1 and 10.09 Å³ per atom, which is 4 meV per atom lower."]}, "run_times": {"this_property": ["HSE06 single point with band energies (66 atoms, 12 k-points, bands at 6 k-points): 38 s on 32 vCPUs (AMD EPYC).", "r²SCAN single point, 2 runs (66 atoms): 13 s (18 k-points) and 26 s (72 k-points) on 16 vCPUs (AMD EPYC).", "r²SCAN single point with band energies, 2 runs (66 atoms, 18 k-points): 28 s (bands at 29 k-points) and 37 s (bands at 69 k-points) on 16 vCPUs (AMD EPYC).", "r²SCAN+SOC single point with band energies (66 atoms, 18 k-points, with a search for the band edges over many further k-points): 36 s on 16 vCPUs (AMD EPYC).", "Together these used 58 vCPU-minutes.", "Of these, the runs added for a study of the band edges with spin–orbit coupling (methods run: r²SCAN, r²SCAN+SOC) used 37 vCPU-minutes.", "A calculation may also rest on runs that weren't added for it."]}}